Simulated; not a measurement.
{"formula": "Mn2TaTe3", "space_group": "P2_1/m", "property": "magnetic ground state among collinear orders", "method": {"name": "r²SCAN+rVV10", "program": "dft", "known_error": "On metals of V to Ni other than oxides and halides in our tests, it told rightly whether a magnet has a net moment or is an antiferromagnet in 82 of 96, made strong magnets' net moments 14% too large on average, and gave moments to 13 of 22 that have no magnetic order. Its competing phases and elements may have used any of our builds. Put on one zero, their energies agreed within 0.13 meV per atom in nine of ten, but about one magnetic run in fifty ended in another state."}, "notes": ["The moments are spins alone, and a site's is that within a sphere whose radius is about 0.4 of its atom's shortest bond.", "A label such as Mn1 counts that element's sites, in the structure's order.", "The values with spin–orbit coupling rest on a further run, with no atom moved and the spins started along c. All the others leave it out.", "Plain r²SCAN's moments in the antiferromagnetic metals that we tested were about right where the measured ones are large, but 1 to 2 μB too high where those are about 2 μB or less. Plain r²SCAN also gives moments, small or large, to many metals that have no magnetic order.", "The magnetic orders were compared without spin–orbit coupling, which is strong on Ta, and can change which is lowest.", "r²SCAN's large moments on Mn made several metals' volumes over 5% too large in our tests."], "caution": "Some of these results are doubtful; see the notes after them.", "values": {"magnetic_order": "antiferromagnetic", "kind_of_order_is_decided_in_this_method": true, "net_moment_μB_per_formula_unit": 0.0, "site_moments_μB": {"Mn1": [3.58, -3.58], "Mn2": [3.84, -3.84], "Ta": [0.73, -0.73]}, "with_spin_orbit": {"sizes_of_spin_moments_μB": {"Mn": {"from": 3.58, "to": 3.84}, "Ta": 0.73}}, "without_it_on_the_same_k_points": {"sizes_of_spin_moments_μB": {"Mn": {"from": 3.58, "to": 3.84}, "Ta": 0.74}}, "list_of_orders": [{"order": "the ground state's order (spins opposed in none of the Mn1–Mn1 pairs at 2.73 Å, all of the Mn2–Mn2 pairs at 3.06 Å, none of the Mn1–Mn2 pairs at 4.29 Å and all at 6.29 Å)", "energy_meV_per_magnetic_atom": -37}, {"order": "spins opposed in none of the Mn1–Mn1 pairs at 2.73 Å, all of the Mn2–Mn2 pairs at 3.06 Å, none of the Mn1–Mn2 pairs at 4.29 Å and none at 6.29 Å", "energy_meV_per_magnetic_atom": -35}, {"order": "parallel spins on Mn1 and Mn2 with Ta opposed", "energy_meV_per_magnetic_atom": 0}, {"order": "spins opposed in all of the Mn1–Mn1 pairs at 2.73 Å, all of the Mn2–Mn2 pairs at 3.06 Å, none of the Mn1–Mn2 pairs at 4.29 Å and all at 6.29 Å", "energy_meV_per_magnetic_atom": 26}]}, "structure": {"cell": {"a": 7.779, "b": 3.832, "c": 10.537, "beta": 103.51}, "sites": [["Mn", "2e", 0.0536, 0.25, 0.4243], ["Mn", "2e", 0.6149, 0.25, 0.0873], ["Ta", "2e", 0.2021, 0.25, 0.702], ["Te", "2e", 0.5664, 0.25, 0.8251], ["Te", "2e", 0.7059, 0.25, 0.4772], ["Te", "2e", 0.9639, 0.25, 0.166]], "relaxed_in": "r²SCAN+rVV10", "starting_structure": "a calculated one from the Alexandria database"}, "ground_state": {"method": "r²SCAN+rVV10", "program": "dft", "energy_above_hull_meV_per_atom": 137}, "notes_on_the_results": {"notes": ["By their coarse meshes of k-points, the list's energies can be several meV off.", "Spins are parallel out to 2.74 Å, and opposed in all of the Mn1–Ta pairs at 2.86 Å and in all at 2.88 Å.", "This is the lowest state found from 27 collinear starts. The list's distances and energies, per Mn or Ta atom, are from rougher runs with fewer k-points, on the structure relaxed from parallel spins. With the two compared states relaxed and with the full k-points, this state lies 40 meV per Mn or Ta atom below the state whose large Mn spins are parallel. The list leaves out further states, from +1.0 up."]}}